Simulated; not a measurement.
{"formula": "Zn4AsNBr2", "space_group": "I-4", "property": "band gap", "method": {"name": "HSE06, without phonons or spin–orbit coupling, but for the values that name the coupling", "program": "dft", "known_error": "In our tests on 150 semiconductors to which it gave 1 to 4 eV, HSE06 missed the measured gap by 0.3 eV on average, and was up to about 1 eV too narrow in ionic ones."}, "notes": ["In our tests on 16 gaps under 4 eV, HSE06 with the coupling was 0.2 eV narrower than measured on average, and it can be 1 eV narrower in an ionic crystal.", "Coordinates of k are in the reciprocal axes of the conventional cell."], "structure": {"cell": {"a": 5.612, "c": 10.777}, "sites": [["Zn", "8g", 0.1531, 0.284, 0.1378], ["As", "2a", 0, 0, 0], ["N", "2c", 0, 0.5, 0.25], ["Br", "2b", 0, 0, 0.5], ["Br", "2d", 0, 0.5, 0.75]], "relaxed_in": "r²SCAN", "starting_structure": "a calculated one from the Open Quantum Materials Database"}, "values": {"band_gap_eV": 2.26, "gap_type": "direct", "valence_top_at": "Γ", "conduction_bottom_at": "Γ", "least_direct_gap_eV": 2.26, "band_gap_with_spin_orbit_eV": 2.18}, "ground_state": {"method": "r²SCAN", "program": "dft", "energy_above_hull_meV_per_atom": 29, "band_gap_eV": 1.67, "magnetic_order": "none"}, "notes_on_the_results": {"notes": ["The valence bands are as high at a point near k = (0.24, 0.23, 0), to within 0.01 eV.", "The gap with spin–orbit coupling is HSE06's, less the 0.08 eV that the coupling takes from the gap in r²SCAN on this structure."]}, "run_times": {"this_property": ["HSE06 single point with band energies (8 atoms, 4×4×4 k-mesh, bands at 2 k-points): 22 s on 16 vCPUs (Intel Xeon).", "r²SCAN+SOC single point with band energies (8 atoms, 4×4×4 k-mesh, with a search for the band edges over many further k-points): 25 s on 16 vCPUs (Intel Xeon).", "Together these used 13 vCPU-minutes.", "Of these, the runs added for a study of the band edges with spin–orbit coupling (methods run: r²SCAN+SOC) used 6.7 vCPU-minutes.", "A calculation may also rest on runs that weren't added for it."]}}